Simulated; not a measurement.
{"formula": "Cu3AsS4", "space_group": "I-42m", "property": "point defect", "of": {"defect": "S on As's site"}, "method": {"name": "r²SCAN supercell at one k-point, searched from several starting structures in PBEsol, corrected for its size, and set against HSE06's band edges", "program": "VASP 6.6.1, with our DFT code for the band edges and the permittivity, and pydefect 0.10.1 for the correction", "known_error": "This sort of defect wasn't checked systematically, but donors' levels deeper than 0.1 eV were 0.4 eV from measured ones on average, and anion vacancies' 0.6 eV; formation energies were 0.5 eV off for Schottky and Frenkel pairs, nearly all in halides, and a like calculation of neutral oxygen vacancies was 0.8 eV off; those tests had no host whose gap r²SCAN closes."}, "notes": ["Charges from +1 to −1 were calculated, in a supercell of 48 atoms whose images lie 9.8 Å apart. There, at one mean-value k-point, away from Γ, VASP relaxed eight defect structures with PBEsol, and then, with r²SCAN, the best at each charge that the defect held. A relaxation stops, often at its first step in the second functional, once it is predicted to gain under 4 meV more in the first or 8 meV in the second, and that gain is counted. One that runs out of steps may have up to 50 meV left. The size correction (after Kumagai and Oba) uses a static permittivity of 15.9 to 16.4 by axis, from our DFT code's perturbation theory with r²SCAN. That functional gives this crystal next to no gap, so the permittivity is a rough one, from a coarse k-mesh that avoids the points of high symmetry.", "The remaining notes are on the crystal's structure and ground state.", "r²SCAN puts Cu's and Ag's filled d levels too high, so such a compound's gap is typically 0.6 to 1.1 eV too narrow, and can close."], "caution": "Some of these results are doubtful; see the notes after them.", "values": {"host_band_gap_eV": 0.73, "stable_charges": [0, -1], "further_charges_may_be_stable": true, "transition_levels": [{"charges": "0/-1", "above_valence_band_eV": null, "below_conduction_band_eV": null}], "formation_energy_with_fermi_level_at_valence_band_top_eV": {"0": null, "-1": 2.06}, "formation_energy_with_fermi_level_in_mid_gap_eV": 1.69, "growth_for_these_energies": {"favours_the_defect": "most", "chemical_potentials_from_elements_at_0_K_eV": {"S": 0.0, "As": -0.7}, "in_equilibrium_with": ["the phases into which the crystal would decompose, in its place", "elemental S", "solid CuS from our own calculations"]}}, "structure": {"cell": {"a": 5.259, "c": 10.481}, "sites": [["Cu", "2a", 0, 0, 0], ["Cu", "4d", 0, 0.5, 0.25], ["As", "2b", 0, 0, 0.5], ["S", "8i", 0.2531, 0.2531, 0.1258]], "relaxed_in": "r²SCAN", "starting_structure": "a calculated one from the Materials Cloud three-dimensional crystals database, as copied in the data set Massive Atomic Diversity"}, "ground_state": {"method": "r²SCAN", "program": "our DFT code", "energy_above_hull_meV_per_atom": 22, "magnetic_order": "none"}, "notes_on_the_results": {"notes": ["Aligned by the mean electrostatic potential, HSE06's valence-band top lies 0.61 eV below r²SCAN's, and its conduction-band bottom 0.10 eV above r²SCAN's, whose gap is 0.01 eV with the supercell's settings. Since its bands meet or nearly do, r²SCAN's edges needn't be the same states as HSE06's, so whatever rests on them is rough. Unless it is said below, a deep level stays put while those edges move, so its depth changes by that edge's shift.", "The level (0/−1) isn't settled: at a charge of 0, not every starting structure settled in the search for a distortion that traps its hole. It isn't known whether the defect can turn positive.", "At a charge of −1, it has 3 S at 2.12 to 2.41 Å, where As had 4 S at 2.26 Å (of which 1 S is now 2.63 Å away).", "These energies put the crystal 22 meV per atom above its competing phases of other formulas, which is within the functional's error, so it is taken as level with them, which narrows the chemical potentials' range or fixes them.", "These further numbers aren't settled. With a calculated band mass of 0.5 free-electron masses, a hydrogen-like model would bind the hole at a charge of 0 by roughly 0.026 eV.", "By a count of its electrons it could be a donor, but no run at a positive charge gave a state that is counted. r²SCAN's valence band lies above HSE06's, and may cover a donor level. So any level near that band may be wrong, and a positive charge may be stable.", "These numbers aren't settled, and are only for information. With the Fermi level at the valence-band top, the formation energy came out at 2.03 eV or less at a charge of 0. A bound isn't a run's energy, but that of the next charge with a weakly bound carrier added.", "With so narrow a gap in r²SCAN the bands are far from parabolic, so the band mass is rough, and so is a shallow level's depth. Only the nearest neighbours are listed, so longer bonds may be left out."]}, "run_times": {"this_property": ["Our DFT code, r²SCAN single point, 2 runs (8 atoms): 7 s (75 k-points) and 11 s (245 k-points) on 4 vCPUs (AMD EPYC).", "Our DFT code, r²SCAN single point with band energies, 3 runs (8 atoms, 147 k-points): from 12 s (bands at 4 k-points) to 22 s (bands at 90 k-points) on 4 vCPUs (AMD EPYC), summing to 47 s.", "Our DFT code, r²SCAN single point with band energies (8 atoms, 147 k-points, bands at 463 k-points): 17 s on 16 vCPUs (AMD EPYC).", "Our DFT code, HSE06 single point with band energies, 2 runs (8 atoms, 5×5×5 k-mesh): 54 s (bands at 3 k-points) and 58 s (bands at 4 k-points) on 16 vCPUs (AMD EPYC).", "Our DFT code, HSE06 single point (8 atoms, 5×5×5 k-mesh): 28 s on 16 vCPUs (AMD EPYC).", "Our DFT code, r²SCAN DFPT permittivity and Born charges with their ground state (8 atoms, 75 k-points): 3.4 min on 4 vCPUs (AMD EPYC).", "Our DFT code, r²SCAN DFPT Γ-point phonons with their ground state (8 atoms, 75 k-points): 24 min on 4 vCPUs (AMD EPYC).", "pydefect, finite-size charge corrections, 7 runs: 2 to 3 s each on 4 vCPUs (AMD EPYC), summing to 17 s.", "Its runs, timed or not, include those on the perfect crystal, and any on an element, but not those behind its hull of competing phases."]}}